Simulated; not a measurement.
{"formula": "Sc4FeGe8", "space_group": "Pmm2", "property": "orbital make-up of the electronic states", "method": {"name": "r²SCAN, with Löwdin's projections of the states", "program": "our DFT code", "known_error": "In our tests on 61 crystals, our DFT code and VASP agreed within 0.05 eV on a centre and 1 point on a share nine times in ten, but another choice of orbitals often changes a share by 10 to 60% of itself, and typically moves a centre by 0.1 eV, or by 0.3 for an early metal's d and 0.7 for a metal's p."}, "notes": ["Our DFT code projects the states on free atoms' orbitals, made orthogonal by Löwdin's method, and our own script averages over energy, so counts and shares are approximate.", "A shell's centre is the mean energy of the middle 80% of its filled states, over all its element's atoms, and its marks are the means around their 10% and 90% points. Its count includes its share of the bonds, so a formally empty shell has one too.", "Energies are from the Fermi level, and states are counted down to −12 eV, or −17 for Sc 3d, Ge 4s and Ge 4p. A shell may have gaps between its marks, so its centre is a mean and needn't be a level. Weight in a distant band can pull a mark far out, and the centre too.", "Densities of states are of both spins, and are converged to about 5%, except beside narrow peaks and in dips. Those at the Fermi level are averaged over about 0.1 eV, so beside a steep edge they take in its tail.", "The rest of the states lies in shells that aren't named, such as most elements' outer s, or in no orbital, as between the atoms. Most metals' empty p shells aren't projected on, so their neighbours' counts and shares take in part of that weight.", "The d shell of Sc is wide enough to take in part of the neighbours' states, so its weight in the filled states and at the Fermi level can be too high.", "The remaining notes are on the crystal's structure and ground state.", "r²SCAN puts the magnetic metals Cr, Fe and Co too low in energy beside many of their compounds, so one that has been made can seem unstable, most of all where that element is among its competing phases.", "r²SCAN can give a metal moments that are too large, or that the real one lacks, and can choose the wrong order."], "values": {"filled_shells": {"Sc 3d": {"electrons_per_atom": 1.9, "centre_eV": -2.06, "lower_mark_eV": -6.9, "upper_mark_eV": -0.4}, "Fe 3d": {"electrons_per_atom": 7.0, "centre_eV": -2.3, "lower_mark_eV": -4.4, "upper_mark_eV": -0.5}, "Ge 4s": {"electrons_per_atom": 1.4, "centre_eV": -8.63, "lower_mark_eV": -11.4, "upper_mark_eV": -3.7}, "Ge 4p": {"electrons_per_atom": 2.8, "centre_eV": -3.32, "lower_mark_eV": -8.2, "upper_mark_eV": -0.9}}, "states_at_the_fermi_level_per_eV_per_atom": 0.35, "mean_states_per_eV_per_atom_in_ranges_from_the_fermi_level": {"−1.5 to 0 eV": 0.56, "−0.3 to 0 eV": 0.43, "0 to 0.3 eV": 0.36, "0 to 1.5 eV": 0.39}, "shares_at_the_fermi_level_percent": {"Sc 3d": 38, "Ge 4p": 35, "Fe 3d": 18, "Ge 4s": 5, "the rest": 4}, "states_at_the_fermi_level_per_eV_per_atom_of_its_element": {"Sc 3d": 0.42, "Fe 3d": 0.81, "Ge 4s": 0.028, "Ge 4p": 0.2}}, "structure": {"cell": {"a": 3.856, "b": 3.941, "c": 15.324}, "sites": [["Sc", "1a", 0, 0, 0], ["Sc", "1b", 0, 0.5, 0.4866], ["Sc", "1c", 0.5, 0, 0.2009], ["Sc", "1d", 0.5, 0.5, 0.6943], ["Fe", "1a", 0, 0, 0.7843], ["Ge", "1a", 0, 0, 0.3456], ["Ge", "1a", 0, 0, 0.634], ["Ge", "1b", 0, 0.5, 0.1587], ["Ge", "1b", 0, 0.5, 0.8631], ["Ge", "1c", 0.5, 0, 0.5267], ["Ge", "1c", 0.5, 0, 0.8659], ["Ge", "1d", 0.5, 0.5, 0.0485], ["Ge", "1d", 0.5, 0.5, 0.3413]], "relaxed_in": "r²SCAN", "starting_structure": "a guess, made by putting other elements into a known structure and scaling its cell"}, "ground_state": {"method": "r²SCAN", "program": "our DFT code", "energy_above_hull_meV_per_atom": 77, "magnetic_order": "antiferromagnetic"}, "notes_on_the_results": {"notes": ["Within 1.5 eV of the Fermi level the density of states, per eV and atom and averaged over about 0.1 eV, is highest (0.65) at −1.30 eV. Within 1.5 eV of the Fermi level it is lowest (0.26) at +0.70 eV."]}, "run_times": {"this_property": ["Our DFT code, r²SCAN single point with density of states (26 atoms, 147 k-points, 720-point k-mesh for the density of states, spin-polarised): 15 min on 16 vCPUs (Intel Xeon)."]}}